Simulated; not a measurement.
{"formula": "La2Pt4SbAs3", "space_group": "P-4m2", "property": "electric field gradients and quadrupole couplings", "method": {"name": "r²SCAN", "program": "dft", "known_error": "In our tests on 74 crystals, 83 quadrupole couplings of various elements lay typically 10% from the measured ones, and within 25% four times in five, though small ones can be far off."}, "notes": ["The gradients are for atoms at rest. Vzz is the tensor's principal value of largest size. A coupling is the size of eQVzz/h, for the isotope's tabulated quadrupole moment Q (Stone, IAEA, INDC(NDS)-0833, 2021). A site's number counts its element's sites in the structure's order.", "Spin–orbit coupling is left out, which can move the gradients at and beside Pt and Sb. In our tests it moved some heavy elements' by next to nothing, and Bi's in Bi₂Se₃ by over half."], "caution": "Some of these results are doubtful; see the notes after them.", "values": {"sites": {"La": {"Vzz_1e21_V_per_m2": 0.59, "asymmetry": 0.85, "isotope": "139La", "quadrupole_coupling_size_MHz": 2.92, "highest_NQR_line_MHz": 0.578}, "Pt1": {"Vzz_1e21_V_per_m2": null}, "Pt2": {"Vzz_1e21_V_per_m2": null}, "Pt3": {"Vzz_1e21_V_per_m2": null}, "Sb": {"Vzz_1e21_V_per_m2": -12.5, "asymmetry": 0.0, "isotope": "121Sb", "quadrupole_coupling_size_MHz": 164, "highest_NQR_line_MHz": 49.2}, "As1": {"Vzz_1e21_V_per_m2": -8.38, "asymmetry": 0.0, "Vzz_axis": "along c", "isotope": "75As", "quadrupole_coupling_size_MHz": 63.0, "highest_NQR_line_MHz": 31.5}, "As2": {"Vzz_1e21_V_per_m2": -0.15, "asymmetry": 0.62, "Vzz_axis": "at right angles to c", "isotope": "75As", "quadrupole_coupling_size_MHz": 1.15, "highest_NQR_line_MHz": 0.609}}}, "structure": {"cell": {"a": 4.539, "c": 10.037}, "sites": [["La", "2g", 0, 0.5, 0.2364], ["Pt", "1a", 0, 0, 0], ["Pt", "1b", 0.5, 0.5, 0], ["Pt", "2g", 0, 0.5, 0.6298], ["Sb", "1c", 0.5, 0.5, 0.5], ["As", "1d", 0, 0, 0.5], ["As", "2g", 0, 0.5, 0.875]], "relaxed_in": "r²SCAN", "starting_structure": "a calculated one from the Alexandria database"}, "ground_state": {"method": "r²SCAN", "program": "dft", "energy_above_hull_meV_per_atom": 116, "magnetic_order": "none"}, "notes_on_the_results": {"notes": ["In 10²¹ V/m², Vzz comes out as −4.95 (asymmetry 0.00) at Pt1, −4.46 (asymmetry 0.00) at Pt2 and +7.39 (asymmetry 0.48) at Pt3. That isn't given as a value, since it's what is left of large parts that cancel, on which our codes have disagreed.", "At As2, a coarser mesh of k-points changes the gradient by 6%.", "By Löwdin's projections, As1's p orbital along the axis of Vzz holds 1.27 electrons, and the two across it 1.12 each on average; As2's p orbital along the axis of Vzz holds 1.22 electrons, and the two across it 1.21 each on average. These counts move charge from anions to cations, so they compare only between sites with like neighbours, and to about 0.03 electron. In our tests an imbalance of under 0.2 electron followed the gradient poorly.", "At La and Sb, a coarser mesh of k-points may change the gradient by up to a quarter, or by 0.04 × 10²¹ V/m² where it is small.", "Where the asymmetry is near 1, Vzz's sign and axis say little."]}, "run_times": {"this_property": ["r²SCAN single point with electric field gradients, 2 runs (10 atoms): 33 s (968 k-points) and 59 s (1,960 k-points) on 16 vCPUs (Intel Xeon).", "r²SCAN single point (10 atoms, 432 k-points): 77 s on 4 vCPUs (Intel Xeon).", "Together these used 30 vCPU-minutes."]}}